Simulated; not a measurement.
{"formula": "Ca2Bi2O2Se3", "space_group": "C2/m", "property": "band gap under pressure", "method": {"name": "r²SCAN, from cells of slightly less and more volume with the shape and atoms relaxed, at 0 K", "program": "dft", "known_error": "In our tests of r²SCAN on nine mostly stiff crystals without moments, the gap's dE/d ln V was on average 1.0 eV from the measured one and its dE/dP 7 meV per GPa, though a soft crystal's error per GPa can be many times that."}, "notes": ["The slopes leave out spin–orbit coupling, which can change them.", "The remaining notes are on the crystal's structure and ground state.", "Without spin–orbit coupling, the gap in r²SCAN of a compound of Pb, Bi or Po can be far wider than the real one, as it is in PbTe and Bi₂Te₃.", "With spin–orbit coupling a gap in r²SCAN is usually too narrow, so it needn't be nearer the real one than the gap without."], "caution": "Some of these results are doubtful; see the notes after them.", "values": {"gap_slope_with_pressure_meV_per_GPa": -117, "gap_slope_with_log_volume_eV": 4.78, "least_direct_gap_slope_with_log_volume_eV": 1.18, "hydrostatic_bulk_modulus_GPa": 40.7}, "structure": {"cell": {"a": 13.262, "b": 4.004, "c": 9.269, "beta": 122.46}, "sites": [["Ca", "4i", 0.1184, 0, 0.4036], ["Bi", "4i", 0.3062, 0, 0.8638], ["O", "4i", 0.3125, 0, 0.641], ["Se", "2a", 0, 0, 0], ["Se", "4i", 0.3776, 0, 0.2923]], "relaxed_in": "r²SCAN", "starting_structure": "a calculated one, made by putting other elements into a structure from the Materials Project or the Crystallography Open Database and relaxing it with the learned potential PET-OMat"}, "ground_state": {"method": "r²SCAN", "program": "dft", "energy_above_hull_meV_per_atom": 17, "band_gap_eV": 1.06, "band_gap_with_spin_orbit_eV": 0.79, "magnetic_order": "none"}, "notes_on_the_results": {"notes": ["With 2% less and more volume (steps of 0.02 in ln V), and the shape and atoms relaxed, the pressure changes by +0.88 and −0.75 GPa, which is a bulk modulus of 40.7 GPa. Each 1% of volume changes a by 0.56%, b by 0.24% and c by 0.34%, and the angles too.", "The r²SCAN gap changes by −95 meV when squeezed and by +96 meV when stretched, so dE/d ln V is 4.78 eV and dE/dP is −117.4 meV per GPa.", "The least direct gap changes by −26 meV when squeezed and by +21 meV when stretched, so its dE/d ln V is 1.18 eV and its dE/dP is −29.0 meV per GPa.", "In this method a strain lowers the structure's energy, so it is mechanically unstable, and these results are for it with its symmetry kept."]}, "run_times": {"this_property": ["r²SCAN relaxation in a fixed cell, 9 runs (9 atoms, 200 k-points): from 10 s (1 step) to 20 s (5 steps) on 16 vCPUs (AMD EPYC), summing to 2.3 min.", "r²SCAN single point with band energies, 3 runs (9 atoms, 48 k-points, bands at 63 k-points): 16 to 18 s each on 4 vCPUs (AMD EPYC), summing to 50 s.", "Together these used 40 vCPU-minutes."]}}